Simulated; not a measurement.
{"formula": "Cs2TeCl6", "space_group": "Fm-3m", "property": "large polarons", "method": {"name": "r²SCAN+rVV10, by Fröhlich's model and Feynman's solution of it, from the band masses, the Born charges and the vibrations at Γ, with the response to a field in r²SCAN", "program": "dft", "known_error": "In our tests on six simple semiconductors and halides, the electrons' coupling lay within 20% of the value that follows from measurements in five (listed by Devreese, arXiv:cond-mat/0004497) and was half of it in CuCl (whose measured phonon we took from memory), and holes, edges of d or f bands and compounds of Pb, Bi or Po weren't tested."}, "notes": ["Spin–orbit coupling is left out. Where an edge is made of the levels of Te, other than s levels, it can change that carrier's mass severalfold, and the other values change with the mass.", "Masses are in electron masses, at the polar phonons' energy from each band edge, and α is the Fröhlich coupling. The model leaves out short-range forces, which can trap a carrier whatever its α.", "The remaining notes are on the crystal's structure and ground state.", "The gap of a halide in r²SCAN+rVV10 is typically 25 to 35% too narrow, by our tests.", "With spin–orbit coupling a gap in r²SCAN+rVV10 is usually too narrow, so it needn't be nearer the real one than the gap without."], "values": {"electron_frohlich_coupling": 2.98, "electron_polaron_binding_meV": 70, "electron_polaron_mass_m_e": 1.1, "hole_frohlich_coupling": null, "hole_polaron_binding_meV": null, "hole_polaron_mass_m_e": null, "mean_longitudinal_polar_phonon_meV": 22}, "structure": {"cell": {"a": 10.37}, "sites": [["Cs", "8c", 0.25, 0.25, 0.25], ["Te", "4a", 0, 0, 0], ["Cl", "24e", 0.2462, 0, 0]], "relaxed_in": "r²SCAN+rVV10", "starting_structure": "a measured one from the Crystallography Open Database"}, "ground_state": {"method": "r²SCAN+rVV10", "program": "dft", "energy_above_hull_meV_per_atom": 0, "magnetic_order": "none"}, "notes_on_the_results": {"notes": ["ε∞ is 3.30 and ε₀ is 6.43, and 1/ε∞ − 1/ε₀, as a mean over directions, is 0.147. The longitudinal polar modes that screen most lie between 9 and 36 meV. One mean stands for them only roughly.", "Electrons, at L: the conductivity mass is 0.60, and α uses ⟨√m⟩² = 0.61. Summed over the polar modes, α is 2.98, and with a mean phonon of 22 meV the length √(ħ/2mω) is 16.6 Å. The polaron is bound by 69.9 meV, and its mass is 1.1.", "Holes, at W: the conductivity mass is 1.6, and α uses ⟨√m⟩² = 2.5. Summed over the polar modes, α is 6.06, and with a mean phonon of 22 meV the length √(ħ/2mω) is 8.2 Å. The polaron is bound by 153 meV, and its mass is 12. By direction and band, the masses run from about 1.4 to 43 or more, so one mass stands for them only roughly. The polaron's binding and mass are unsure, since so strongly coupled a carrier may well trap itself and hop, which a large polaron's model doesn't describe. None of these numbers for the holes counts as a value, since their band is so far from a parabola that the fitted conductivity mass may be far too light."]}, "run_times": {"this_property": ["r²SCAN+rVV10 finite-difference Γ-point phonons with their ground state (9 atoms, 4×4×4 k-mesh): 9 s on 16 vCPUs (AMD EPYC).", "r²SCAN DFPT permittivity and Born charges with their ground state (9 atoms, 4×4×4 k-mesh, further k-points of its own for the field's response): 19 s on 4 vCPUs (AMD EPYC).", "r²SCAN+rVV10 single point with band energies, 2 runs (9 atoms, 4×4×4 k-mesh): 13 s (bands at 35 k-points) and 16 s (bands at 56 k-points) on 4 vCPUs (Intel Xeon).", "Together these used 5.6 vCPU-minutes."]}}